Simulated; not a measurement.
{"formula": "TlBa5I4", "space_group": "I4/m", "property": "optical response and colour of a metal", "method": {"name": "r²SCAN+rVV10", "program": "dft", "known_error": "In our tests on 21 metals, its reflectance near 633 nm missed the measured one by 4 percentage points in the median, but by 19 to 28 in copper, TiN and AuAl₂, and in an earlier test by 38 in VN."}, "notes": ["The spectrum is that of independent particles, without local fields or spin–orbit coupling. The free electrons' damping isn't calculated, but taken as 0.1 eV. The transitions between bands are smeared by 0.1 eV, and their lifetimes, which would smooth peaks and dips, are left out.", "A reflectance is a flat surface's at normal incidence, and the colour is that of its mirror reflection in daylight. They and ε are means over polarisations. The film is free-standing and has that mean ε, and the sunlight is AM1.5G. The sphere is far smaller than the wavelength, and a value for a range is a mean over photon energy.", "The lowest plasmon is taken as the first energy at which ε₁ rises through zero with an ε₂ under 2, or under 5 if that zero is sharp. The strongest peak of energy loss can lie far higher."], "structure": {"cell": {"a": 11.158, "c": 6.999}, "sites": [["Tl", "2a", 0, 0, 0], ["Ba", "2b", 0, 0, 0.5], ["Ba", "8h", 0.0997, 0.2846, 0], ["I", "8h", 0.1921, 0.593, 0]], "relaxed_in": "r²SCAN+rVV10", "starting_structure": "a calculated one from the Alexandria database"}, "values": {"unscreened_plasma_energy_of_free_electrons_eV": 1.83, "least_unscreened_plasma_energy_over_polarisations_eV": 1.67, "polarisation_of_plasmon_and_onset": "along c", "lowest_plasmon_eV": 7.83, "interband_onset_eV": null, "reflectance_percent": {"450 nm": 19, "550 nm": 28, "633 nm": 30, "650 nm": 31}, "permittivity_at_633_nm": {"ε1": 0.6, "ε2": 5.4}, "interband_ε2": {"0.5 eV": 25, "0.75 eV": 17, "1 eV": 13, "1.25 eV": 9.2, "1.5 eV": 6.7, "2 eV": 5.3, "3 eV": 2.6, "5 eV": 1.5}, "colour_CIELAB": {"L*": 59, "a*": -1, "b*": 14, "C*": 14}, "sunlight_absorbed_by_an_opaque_piece_percent": 65, "daylight_through_a_10_nm_film_percent": 63, "width_of_hyperbolic_range_eV": 0.0, "absorption_of_a_small_sphere_in_water_um2_per_um3": {"400 to 700 nm": 28, "700 to 1350 nm": 15}, "mean_interband_ε2_from_800_to_2500_nm": 13}, "ground_state": {"method": "r²SCAN+rVV10", "program": "dft", "energy_above_hull_meV_per_atom": 0, "magnetic_order": "none"}, "notes_on_the_results": {"notes": ["The free electrons' plasma energy is 1.83 eV (1.7 across c and 2.1 along c). The plasmon is given for light polarised along c, where the crystal conducts best. That polarisation's ε₁ first rises through zero at 1.05 eV, but with an ε₂ of 11 that is too damped to count as a plasmon. The lowest zero that is sharp, or has little loss, is the plasmon at 7.83 eV. By axis, the lowest plasmons are: none under 8 eV (a zero at 0.31 eV is too damped) across c and 7.83 eV (a zero at 1.05 eV is too damped) along c.", "Up to 8 eV, the mean ε₂ of the transitions between bands has a local peak of 5.5 at 6.7 eV. For light polarised along c, the ε₂ of the transitions between bands is already over 1 at 0.3 eV, the lowest energy that is looked at, so no onset is given. A clear window, in which it stays under 1 just above the plasmon, is looked for only where the plasmon lies under 5 eV.", "Between 0.5 and 5 eV, a small sphere of it in water absorbs with its most prominent peak at 2.64 eV, where its cross-section for each volume is 33 μm² per μm³ and ε is 0.68 + 3.5i. The sphere's plasmon needs ε₁ near −3.5 and a small ε₂.", "From 1.69 eV to 1.93 eV, ε₁ is negative for one polarisation and positive for another, and that is the widest of several such stretches. But to count as hyperbolic it has to be larger in size than ε₂ in both, and no such range is 0.05 eV wide. Within that stretch it comes nearest at 1.80 eV, where ε is 0.92 + 5.7i across c and −0.44 + 6.3i along c."]}, "run_times": {"this_property": ["r²SCAN+rVV10 single point with independent-particle optics (10 atoms, 160 k-points, 80-point k-mesh for the optics, 205 bands, k·p interpolation between the k-points): 18 s on 16 vCPUs (AMD EPYC)."]}}